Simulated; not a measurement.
{"formula": "Sr2Au4Ge3Si", "space_group": "P-4m2", "property": "band gap", "method": {"name": "HSE06, without phonons or spin–orbit coupling", "program": "dft", "known_error": "In our tests HSE06 closed several narrow gaps, of up to 0.3 eV, and an optical one of 0.75 eV. A zero can also be false where the real crystal has a lower symmetry."}, "structure": {"cell": {"a": 4.475, "c": 10.562}, "sites": [["Sr", "2g", 0, 0.5, 0.2484], ["Au", "1a", 0, 0, 0], ["Au", "1b", 0.5, 0.5, 0], ["Au", "2g", 0, 0.5, 0.623], ["Ge", "1c", 0.5, 0.5, 0.5], ["Ge", "2g", 0, 0.5, 0.8666], ["Si", "1d", 0, 0, 0.5]], "relaxed_in": "r²SCAN", "starting_structure": "a calculated one from the Alexandria database"}, "values": {"band_gap_eV": 0.0, "band_gap_with_spin_orbit_eV": null}, "ground_state": {"method": "r²SCAN", "program": "dft", "energy_above_hull_meV_per_atom": 37, "band_gap_eV": 0.0, "band_gap_with_spin_orbit_eV": 0.0, "magnetic_order": "none"}, "notes_on_the_results": {"notes": ["HSE06 with spin–orbit coupling wasn't run, since so plain a metal would have no gap with it either."]}, "run_times": {"this_property": ["HSE06 single point with band energies (10 atoms, 72 k-points, bands at 6 k-points): 33 s on 16 vCPUs (AMD EPYC)."]}}